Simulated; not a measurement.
{"formula": "SrCN2", "space_group": "R-3m", "property": "an insulator's quasiparticle gap, as photoemission measures it", "method": {"name": "a repeat of G₀W₀, starting from the crystal as relaxed in r²SCAN", "program": "VASP 6.6.1", "settings": {"start": "r²SCAN"}, "as_run": ["G₀W₀ was repeated only on a coarser k-mesh and with the smaller bases, with no estimate of the repeat's own error. The corrections for finer meshes and for the largest basis are our DFT code's in both results, and are unchecked."], "by_quantity": ["band gap, least direct gap: G₀W₀ from r²SCAN"], "the_first_calculation_in_general": "One step of many-body perturbation theory corrects a starting functional's band edges for screened exchange and correlation. Excitons, phonons and spin–orbit coupling, which usually lower absorption edges, are left out. Started from r²SCAN it averaged 0.1 eV above 24 simple solids' measured gaps, and started from HSE06 0.3, scattering by 0.2. From r²SCAN, shallow filled d levels left gaps too narrow, by 1.4 eV in CuCl and 0.5 in ZnO, probably partly because our basis is incomplete. Our DFT code calculates the quasiparticle levels. Our own scripts extrapolate them in plane waves and k-points, interpolate the corrections onto the crystal's denser bands, and for heavy atoms may estimate spin–orbit coupling from its effect in r²SCAN."}, "notes": ["VASP repeated G₀W₀ from r²SCAN on the ground state's structure, with its own PAW files, on 32 k-points. VASP also repeated the runs that extrapolate the basis, up to a cutoff of 260 eV in the screening, on a coarse mesh. The corrections for finer meshes and higher cutoffs are our DFT code's."], "caution": "Some of these results are doubtful; see the notes after them.", "structure": {"cell": {"a": 3.973, "c": 15.095}, "sites": [["Sr", "3a", 0, 0, 0], ["C", "3b", 0, 0, 0.5], ["N", "6c", 0, 0, 0.4185]], "relaxed_in": "r²SCAN", "starting_structure": "a measured one from the Crystallography Open Database"}, "values": {"band_gap_by_G₀W₀_from_r²SCAN_in_eV": 5.52, "least_direct_gap_by_G₀W₀_from_r²SCAN_in_eV": 6.49, "excess_of_the_least_direct_gap_over_the_band_gap_by_G₀W₀_from_r²SCAN_in_eV": 0.97}, "notes_on_the_results": {"notes": ["Band gap by G₀W₀: 5.52 eV with VASP's runs in place of those of our DFT code, against 5.51 from our DFT code alone. The least direct gap is 6.49 eV, against 6.48.", "G₀W₀ was repeated only on a coarser k-mesh and with the smaller bases, with no estimate of the repeat's own error. The corrections for finer meshes and for the largest basis are our DFT code's in both results, and are unchecked."]}, "run_times": {"this_calculation": ["VASP, G₀W₀@r²SCAN quasiparticle energies with their ground state, 4 runs (4 atoms): from 31 s (2×2×2 k-mesh, 160 bands, 100 eV screening cutoff) to 86 s (2×2×2 k-mesh, 672 bands, 260 eV screening cutoff) on 16 vCPUs, summing to 3.7 min."]}}